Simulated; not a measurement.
{"defect": "interstitial B", "place": "0.0 Å into the amorphous SiO₂ from interface 2, monoclinic HfO₂(001) over amorphous SiO₂", "stack": "monoclinic HfO₂(001) on amorphous SiO₂", "series": ["an interstitial at one place by the interface (at atom O212) in a stack of monoclinic HfO₂(001) on amorphous SiO₂, by its element"], "model": "The clean cell has 267 atoms and is 11.5 × 11.6 Å in the plane. It repeats 13 Å of monoclinic HfO₂ and 14 Å of amorphous SiO₂, with no vacuum. The periodic stack has 13 Å of monoclinic HfO₂(001), at its own lattice, and 14 Å of amorphous SiO₂, with two abrupt interfaces and no hydrogen. The glass was melted and quenched between the crystal's faces, with springs to keep the crystal whole, on the learned potential NEP89, and then annealed on the learned potential PET-MAD, while a restraint kept the layers from polarising along the normal. This one was chosen from 8 that r²SCAN relaxed, by their energies, gaps, built-in fields and odd coordinations. r²SCAN aged it by keeping whichever of 377 local disturbances lowered it, and relaxed its atoms and its period. It is one model of many possible local structures.", "method": "Plane-wave PAW DFT in our DFT code, with waves that fade out about a cutoff of 510 eV and end at 561, the one k-point (¼, ¼, ¼) and 0.01 eV of Gaussian smearing. The meta-GGA r²SCAN and the screened hybrid HSE06 each relaxed all the atoms, at a fixed lattice. The learned potential PET-MAD, which knows no charge, relaxed 128 starts near this site and proposed 32 forms. Rough neutral single points, and then the relaxed states' orbitals, suggested which charges could be stable with the Fermi level between about -0.6 and 6.9 eV on HSE06's scale below. No charge past ±4 was tried, nor past ±2 in a cell that differs from the clean one only by an O atom or an added H. r²SCAN relaxed the likeliest forms, and some that were built by rule, with the charge +3, +2, +1, 0, −1, −2 or −3. In each charge that it held, it also relaxed any new form among the lowest two that another learned potential found from those forms and 32 or more distortions. That search had two rounds, whose starts and forms are counted together, repeats included. The second had more and other distortions, and handed up to twice as many forms to r²SCAN. HSE06 relaxed the lowest of them and further starts, with the charge +3, +2, +1, 0, −1, −2 or −3. Each charge's lowest state was then solved again, in every functional, with a free spin and a search for lower electronic states. A charge counts only if it stays at the defect. Its periodic images are removed by this study's own solution of Komsa and Pasquarello's model, with a Gaussian charge and a fitted dipole between layers of calculated permittivity, lined up at the far atoms. As a check, HSE06 relaxed each state again in a cell of twice the area, without that search. A layer's band edges are calculated apart, in the same functional on a k-mesh, and lined up by the potential at its inner atoms. They are the bulk material's, and lack a thin layer's confinement, though a monolayer's are those of the lone sheet. A crystal's have r²SCAN's shift from spin–orbit coupling, which nothing else has, and a glass's lie in the tails of its bands. No energy has vibrations or temperature.", "known_errors": "Against 10 measured levels of dangling bonds at Si and SiC under SiO₂, HSE06 was 0.58 eV off on average (28% of the gap). That failed our check, as it did no better between like cases than predicting no change. On Si its +1/0 levels were on average 0.31 eV too low (28%), and its 0/−1 levels 0.13 eV too high (12%). On SiC those of a C adatom over a second-layer C, which may not be the measured centre, were 2.01 eV too high (62%). Against 46 measured levels of main-group defects in bulk crystals, placed in the middle of such stacks' channels, HSE06 gave a value for 43, and was 0.13 eV off on average (7% of the gap). That missed our marks, but beat predicting no change between like cases. Against 24 measured levels of transition metals placed likewise, HSE06 was 0.18 eV off on average (13% of the gap). That passed our check. Against 9 measured levels in insulators, which are less surely assigned, HSE06 gave a value for 7, and was 0.54 eV off on average (8% of the insulator's calculated gap), mostly too low. That missed our marks, but beat predicting no change between like cases. Against 36 measured valence offsets at insulators, HSE06 was 0.73 eV off on average (36% of their size), mostly too low. That missed our marks, but beat predicting no change between like cases. HSE06's isotropic hyperfine couplings were a median of 22% from 9 measured ones. That missed our marks, but beat predicting no change between like cases. This stack's HSE06 barrier for holes from monoclinic HfO₂ into amorphous SiO₂, as a mean over its interfaces, is 0.44 eV (43%) under the median of 2 laboratories' measurements. A 4×4 k-mesh moved r²SCAN's formation energies of seven defects by up to 0.03 eV (about 1%) in a stack on Si that is 12 Å wide, and a Si vacancy's by 0.18 eV (about 5%) in one of 11 Å. The search for forms had one round unless the method says two, and it can miss a lower one, above all in a glass. After one round, a harder search put some charge over 0.1 eV lower in r²SCAN in 18 of 70 random defects, by 0.55 eV on average (19% of those formation energies) and up to 1.3. After two, a third round did so in 8 of 50 others, by 0.47 eV on average (23% of those formation energies) and up to 1.0. A state with fewer than two unpaired electrons had our DFT code's light search for lower electronic states, and its standard one lowered none of 180 such states. In 139 defects, VASP's r²SCAN levels on the same structures differed by 0.02 eV on average (0.8% of the first layer's HSE06 gap).", "notes": ["A cell of twice the area moves HSE06's energy of charge −3 by -0.25 eV, so the values aren't converged to better than that.", "The defect may have further levels in its own layer's wider gap, since a charge whose orbital lies in the bands of monoclinic HfO₂ can't be kept on it here.", "In charge −1 it lies 1.1 Å into the amorphous SiO₂ from interface 2, monoclinic HfO₂(001) over amorphous SiO₂.", "In charge −2 it lies 1.1 Å into the amorphous SiO₂ from interface 2, monoclinic HfO₂(001) over amorphous SiO₂.", "At a level outside the gap of monoclinic HfO₂, one of the two charges would in time give its carrier to those bands. It stays at the defect here, since this thin cell's gap is wider or its own atoms hold it."], "conventions": "Edges, levels and orbitals count from each functional's own valence edge of monoclinic HfO₂, where that layer comes nearest to the defect. A formation energy has the Fermi level there, and exchanges atoms with α-rhombohedral B. A solid element has its r²SCAN structure, a dense k-mesh, and no spin unless it's Cr, Mn, Fe, Co or Ni. Atoms keep their numbers in the clean stack. The near atoms' places count from the defect's centre, with z across the layers. Each is at its periodic image nearest that, so a bond may cross the cell's edge. An IAO charge is an atom's charge in our DFT code's intrinsic atomic orbitals. A distortion includes any shift of whole layers against each other, which so small a cell can exaggerate.", "band_edges_eV": {"HSE06": {"monoclinic HfO₂": {"valence": 0.0, "conduction": 5.68}, "amorphous SiO₂": {"valence": -0.61, "conduction": 6.86}}, "HISS": {"monoclinic HfO₂": {"valence": 0.0, "conduction": 6.51}, "amorphous SiO₂": {"valence": -0.67, "conduction": 7.87}}, "TASK": {"monoclinic HfO₂": {"valence": 0.0, "conduction": 5.51}, "amorphous SiO₂": {"valence": -0.54, "conduction": 7.95}}, "r²SCAN": {"monoclinic HfO₂": {"valence": 0.0, "conduction": 4.58}, "amorphous SiO₂": {"valence": -0.5, "conduction": 5.86}}, "G₀W₀ from HSE06, in the bulk crystal, on HSE06's scale, with no like correction to the defect's levels": {"known_error": "G₀W₀'s edges aren't shown to be better than the hybrids'. It has no vertex terms or vibrations, its gap of Si is 1.41 eV, or 26% over the 1.12 measured at room temperature, and a start from r²SCAN made seven crystals' gaps 6 to 15% narrower.", "monoclinic HfO₂": {"valence": -0.84, "conduction": 5.76}}}, "lowest held charges as the Fermi level rises through the gap of monoclinic HfO₂": {"HSE06": ["+3", "+1", "−1", "−2"], "HISS": ["+3", "+2", "+1", "−1", "−2"], "TASK": ["+3", "0", "−1", "−2"], "r²SCAN": ["+3", "+1", "−1"]}, "charge_transition_levels": [{"charges": "+3/+2", "eV": {"HSE06": 4.38, "HISS": 4.96, "TASK": 4.22, "r²SCAN": 3.6}, "against monoclinic HfO₂": {"in the gap": ["HSE06", "HISS", "TASK", "r²SCAN"]}, "in_HSE06": {"both_charges_can_be_the_lowest": false, "mass_weighted_distortion_angstrom_root_u": 3.8, "from the edges of monoclinic HfO₂, eV": {"over_valence": 4.38, "under_conduction": 1.3}, "from the edges of amorphous SiO₂, eV": {"over_valence": 4.99, "under_conduction": 2.48}, "at the fixed atoms of charge +3": {"vertical_level_eV": 5.37, "relaxation_energy_eV": 0.99}, "at the fixed atoms of charge +2": {"vertical_level_eV": 3.21, "relaxation_energy_eV": 1.17}, "eV in a cell of twice the area": 4.46}}, {"charges": "+3/+1", "eV": {"HSE06": 4.26, "HISS": 4.96, "TASK": 4.09, "r²SCAN": 3.48}, "against monoclinic HfO₂": {"in the gap": ["HSE06", "HISS", "TASK", "r²SCAN"]}, "in_HSE06": {"both_charges_can_be_the_lowest": true, "mass_weighted_distortion_angstrom_root_u": 12.9, "note": "The two charges differ in their bonds, so the distortion and any relaxation energy include that rebonding, which may have a barrier.", "from the edges of monoclinic HfO₂, eV": {"over_valence": 4.26, "under_conduction": 1.42}, "from the edges of amorphous SiO₂, eV": {"over_valence": 4.87, "under_conduction": 2.6}, "eV in a cell of twice the area": 4.33}}, {"charges": "+2/+1", "eV": {"HSE06": 4.15, "HISS": 4.96, "TASK": 3.97, "r²SCAN": 3.35}, "against monoclinic HfO₂": {"in the gap": ["HSE06", "HISS", "TASK", "r²SCAN"]}, "in_HSE06": {"both_charges_can_be_the_lowest": false, "mass_weighted_distortion_angstrom_root_u": 13.9, "note": "The two charges differ in their bonds, so the distortion and any relaxation energy include that rebonding, which may have a barrier.", "from the edges of monoclinic HfO₂, eV": {"over_valence": 4.15, "under_conduction": 1.54}, "from the edges of amorphous SiO₂, eV": {"over_valence": 4.76, "under_conduction": 2.71}, "at the fixed atoms of charge +2": {"vertical_level_eV": 5.64, "relaxation_energy_eV": 1.5}, "at the fixed atoms of charge +1": {"vertical_level_eV": 0.6, "relaxation_energy_eV": 3.55}, "eV in a cell of twice the area": 4.21}}, {"charges": "+1/0", "eV": {"HSE06": 5.05, "HISS": 5.74, "TASK": 4.08, "r²SCAN": 4.27}, "against monoclinic HfO₂": {"in the gap": ["HSE06", "HISS", "TASK", "r²SCAN"]}, "in_HSE06": {"both_charges_can_be_the_lowest": false, "mass_weighted_distortion_angstrom_root_u": 21.9, "note": "The two charges differ in their bonds, so the distortion and any relaxation energy include that rebonding, which may have a barrier.", "from the edges of monoclinic HfO₂, eV": {"over_valence": 5.05, "under_conduction": 0.63}, "from the edges of amorphous SiO₂, eV": {"over_valence": 5.66, "under_conduction": 1.81}, "at the fixed atoms of charge +1": {"vertical_level_eV": 5.88, "relaxation_energy_eV": 0.83}, "at the fixed atoms of charge 0": {"vertical_level_eV": 2.46, "relaxation_energy_eV": 2.59}, "eV in a cell of twice the area": 5.01}}, {"charges": "+1/−1", "eV": {"HSE06": 4.9, "HISS": 5.6, "TASK": 4.16, "r²SCAN": 4.12}, "against monoclinic HfO₂": {"in the gap": ["HSE06", "HISS", "TASK", "r²SCAN"]}, "in_HSE06": {"both_charges_can_be_the_lowest": true, "mass_weighted_distortion_angstrom_root_u": 24.3, "note": "The two charges differ in their bonds, so the distortion and any relaxation energy include that rebonding, which may have a barrier.", "from the edges of monoclinic HfO₂, eV": {"over_valence": 4.9, "under_conduction": 0.79}, "from the edges of amorphous SiO₂, eV": {"over_valence": 5.51, "under_conduction": 1.96}, "eV in a cell of twice the area": 4.85}}, {"charges": "0/−1", "eV": {"HSE06": 4.74, "HISS": 5.45, "TASK": 4.24, "r²SCAN": 3.96}, "against monoclinic HfO₂": {"in the gap": ["HSE06", "HISS", "TASK", "r²SCAN"]}, "in_HSE06": {"both_charges_can_be_the_lowest": false, "mass_weighted_distortion_angstrom_root_u": 14.2, "note": "The two charges differ in their bonds, so the distortion and any relaxation energy include that rebonding, which may have a barrier.", "from the edges of monoclinic HfO₂, eV": {"over_valence": 4.74, "under_conduction": 0.94}, "from the edges of amorphous SiO₂, eV": {"over_valence": 5.35, "under_conduction": 2.12}, "at the fixed atoms of charge 0": {"vertical_level_eV": 6.0}, "at the fixed atoms of charge −1": {"vertical_level_eV": 2.5, "relaxation_energy_eV": 2.24}, "eV in a cell of twice the area": 4.69}}, {"charges": "−1/−2", "eV": {"HSE06": 5.52, "HISS": 6.27, "TASK": 5.06, "r²SCAN": 4.67}, "against monoclinic HfO₂": {"in the gap": ["HSE06", "HISS", "TASK"], "over the conduction edge": ["r²SCAN"]}, "in_HSE06": {"both_charges_can_be_the_lowest": true, "mass_weighted_distortion_angstrom_root_u": 2.6, "from the edges of monoclinic HfO₂, eV": {"over_valence": 5.52, "under_conduction": 0.16}, "from the edges of amorphous SiO₂, eV": {"over_valence": 6.13, "under_conduction": 1.34}, "at the fixed atoms of charge −2": {"vertical_level_eV": 4.3, "relaxation_energy_eV": 1.22}, "eV in a cell of twice the area": 5.52}}, {"charges": "−2/−3", "eV": {"HSE06": 6.21, "HISS": 7.06, "TASK": 5.86}, "against monoclinic HfO₂": {"over the conduction edge": ["HSE06", "HISS", "TASK"]}, "in_HSE06": {"both_charges_can_be_the_lowest": true, "from the edges of monoclinic HfO₂, eV": {"over_valence": 6.21, "under_conduction": -0.53}, "from the edges of amorphous SiO₂, eV": {"over_valence": 6.82, "under_conduction": 0.65}, "at the fixed atoms of charge −3": {"vertical_level_eV": 5.01, "relaxation_energy_eV": 1.2}, "eV in a cell of twice the area": 6.02}}], "U = E(q+1) + E(q−1) − 2E(q), in eV, by q": {"+2": {"HSE06": -0.23, "HISS": 0.01, "TASK": -0.24, "r²SCAN": -0.25}, "+1": {"HSE06": 0.9, "HISS": 0.77, "TASK": 0.11, "r²SCAN": 0.92}, "0": {"HSE06": -0.31, "HISS": -0.28, "TASK": 0.16, "r²SCAN": -0.31}, "−1": {"HSE06": 0.78, "HISS": 0.82, "TASK": 0.82, "r²SCAN": 0.71}, "−2": {"HSE06": 0.69, "HISS": 0.79, "TASK": 0.8}}, "charge_states": [{"charge": "+3", "formation_energy_eV": {"HSE06": -10.61, "HISS": -12.58, "r²SCAN": -8.27}, "in_HSE06": {"net_spin_moment_mu_B": 0, "atoms": [{"atom": "B268", "bonds_angstrom": {"O143": 1.36, "O131": 1.368, "O203": 1.405}, "bond_angles_degrees": [108.0, 122.0, 128.0], "iao_charge": 0.64}], "new_bonds_angstrom": {"O131–B268": 1.37, "O143–B268": 1.36, "O203–B268": 1.41}, "largest_move_of_a_host_atom_angstrom": {"within 5 Å": 0.63, "beyond": 0.32}, "included_correction_for_periodic_images_eV": 0.62, "near_atoms_angstrom": {"Si187": [-0.54, -0.12, -0.62], "O212": [-0.56, 1.14, 0.49], "O243": [0.06, -1.38, 0.2], "O216": [0.36, 0.12, -1.94], "O234": [1.99, 0.85, -0.15], "O239": [-2.13, -0.23, -0.98], "Si164": [1.55, 1.22, -1.7], "Hf3": [2.26, -1.3, 0.69], "Hf8": [1.23, 1.96, 1.51], "O128": [-2.13, -0.81, 1.81], "Hf5": [-2.55, 1.1, 1.28], "O113": [2.05, 0.26, 2.4], "Hf9": [-1.06, -2.57, 1.61], "O134": [0.72, 2.59, -1.82], "O107": [0.36, -1.8, 2.87], "O207": [2.52, -2.5, -0.9], "O143": [2.58, 3.52, 0.11], "O203": [0.6, 4.79, -0.68], "B268": [1.85, 4.65, -0.04], "O131": [2.06, 5.76, 0.72]}}, "change of HSE06's formation energy in a cell of twice the area, eV": -0.12, "higher_forms_without_the_electronic_search": {"r²SCAN": [{"eV_higher": 2.95, "net_spin_moment_mu_B": 0, "new_bonds_angstrom": {"Hf8–O134": 2.51, "O126–B268": 1.49, "O134–B268": 1.42, "O139–Si180": 1.85, "O144–Si188": 1.77, "O203–B268": 1.53, "O251–B268": 1.51}, "broken_bonds_angstrom": {"Hf10–O251": 3.23, "Hf14–O126": 2.96, "O134–Si188": 3.43}}, {"eV_higher": 3.33, "net_spin_moment_mu_B": 0, "new_bonds_angstrom": {"O137–B268": 1.37, "O203–B268": 1.35, "O251–B268": 1.38}, "broken_bonds_angstrom": {"Hf5–O251": 2.94}}, {"eV_higher": 3.39, "net_spin_moment_mu_B": 0, "new_bonds_angstrom": {"O126–B268": 1.34, "O212–B268": 1.42, "O251–B268": 1.42}, "broken_bonds_angstrom": {"Hf14–O126": 2.97}}, {"eV_higher": 3.48, "net_spin_moment_mu_B": 0, "new_bonds_angstrom": {"O126–B268": 1.44, "O203–B268": 1.43, "O212–B268": 1.66, "O251–B268": 1.54}}, {"eV_higher": 3.58, "net_spin_moment_mu_B": 0, "new_bonds_angstrom": {"O126–B268": 1.34, "O134–B268": 1.44, "O212–B268": 1.4}, "broken_bonds_angstrom": {"Hf5–O239": 3.07, "Hf8–O212": 3.19, "Hf14–O126": 3.12}}]}}, {"charge": "+2", "formation_energy_eV": {"HSE06": -6.23, "HISS": -7.63, "r²SCAN": -4.67}, "in_HSE06": {"net_spin_moment_mu_B": 1, "atoms": [{"atom": "B268", "bonds_angstrom": {"O143": 1.343, "O131": 1.374, "O203": 1.418}, "bond_angles_degrees": [106.5, 123.2, 128.4], "iao_charge": 0.63}, {"atom": "Hf2", "bonds_angstrom": {"O123": 1.958, "O119": 2.045, "O193": 2.156, "O143": 2.213, "O102": 2.251}, "iao_charge": 1.33, "iao_charge_in_the_clean_stack": 1.58}], "new_bonds_angstrom": {"O131–B268": 1.37, "O143–B268": 1.34, "O203–B268": 1.42}, "largest_move_of_a_host_atom_angstrom": {"within 5 Å": 0.66, "beyond": 0.34}, "hirshfeld_spins": {"Hf2": 0.56}, "hyperfine_couplings_MHz": [{"atom": "Hf2", "isotope": "Hf-177", "isotropic": 240.0, "principal_values": [228.6, 242.5, 248.9]}, {"atom": "O102", "isotope": "O-17", "isotropic": -16.4, "principal_values": [-27.8, -11.0, -10.4]}, {"atom": "Hf8", "isotope": "Hf-177", "isotropic": 23.2, "principal_values": [21.3, 23.7, 24.6]}, {"atom": "O119", "isotope": "O-17", "isotropic": -10.7, "principal_values": [-15.4, -8.7, -8.0]}], "localised_orbitals": [{"eV": 3.65, "spin": "up", "filling": 1.0, "share_on_the_near_atoms": 0.72, "largest_shares": {"Hf2": 0.48, "O102": 0.08}}], "included_correction_for_periodic_images_eV": 0.3, "near_atoms_angstrom": {"Si187": [-0.55, -0.14, -0.65], "O212": [-0.59, 1.13, 0.44], "O243": [0.05, -1.38, 0.19], "O216": [0.37, 0.11, -1.95], "O234": [2.0, 0.82, -0.16], "O239": [-2.13, -0.3, -1.04], "Si164": [1.57, 1.2, -1.7], "Hf3": [2.26, -1.29, 0.7], "Hf8": [1.25, 1.98, 1.49], "O128": [-2.12, -0.81, 1.82], "Hf5": [-2.53, 1.12, 1.32], "O113": [2.04, 0.24, 2.38], "Hf9": [-1.06, -2.57, 1.6], "O134": [0.77, 2.59, -1.82], "O107": [0.35, -1.79, 2.88], "O207": [2.5, -2.49, -0.9], "O143": [2.55, 3.49, 0.23], "O102": [2.75, 2.82, 2.71], "O203": [0.61, 4.76, -0.65], "B268": [1.85, 4.61, 0.03], "O123": [4.92, 1.49, 1.72], "Hf2": [4.46, 3.36, 1.35], "O131": [2.03, 5.76, 0.75], "O193": [-5.18, 4.19, 0.56], "O119": [4.37, 5.08, 2.45]}}, "change of HSE06's formation energy in a cell of twice the area, eV": -0.04, "higher_forms_without_the_electronic_search": {"r²SCAN": [{"eV_higher": 0.94, "net_spin_moment_mu_B": 1, "new_bonds_angstrom": {"O134–B268": 1.35, "O143–B268": 1.39, "O203–B268": 1.41}, "broken_bonds_angstrom": {"O134–Si188": 2.82}}, {"eV_higher": 1.43, "net_spin_moment_mu_B": 1, "new_bonds_angstrom": {"O126–B268": 1.39, "O134–B268": 1.33, "O203–B268": 1.38}, "broken_bonds_angstrom": {"Hf14–O126": 3.22, "O134–Si188": 3.08}}, {"eV_higher": 2.83, "net_spin_moment_mu_B": 1, "new_bonds_angstrom": {"Hf4–B268": 2.4, "O126–B268": 1.42, "O203–B268": 1.44, "O251–B268": 1.48}}, {"eV_higher": 2.89, "net_spin_moment_mu_B": 1, "new_bonds_angstrom": {"O137–B268": 1.44, "Si181–B268": 2.17, "O203–B268": 1.43, "O251–B268": 1.4}, "broken_bonds_angstrom": {"Hf4–O137": 2.89, "Si181–O251": 2.54}}, {"eV_higher": 4.06, "net_spin_moment_mu_B": 1, "new_bonds_angstrom": {"O134–B268": 1.51, "O212–B268": 1.4, "O234–B268": 1.53}, "broken_bonds_angstrom": {"Hf5–O239": 3.28, "Hf8–O212": 3.44}}]}}, {"charge": "+1", "formation_energy_eV": {"HSE06": -2.09, "HISS": -2.66, "r²SCAN": -1.32}, "in_HSE06": {"net_spin_moment_mu_B": 0, "atoms": [{"atom": "B268", "bonds_angstrom": {"O134": 1.351, "O203": 1.388, "O143": 1.395}, "bond_angles_degrees": [112.7, 116.3, 128.0], "iao_charge": 0.64}, {"atom": "O134", "bonds_angstrom": {"B268": 1.351, "Si164": 1.623}, "bond_angles_degrees": [126.9], "iao_charge": -0.7, "iao_charge_in_the_clean_stack": -0.92}, {"atom": "Si188", "bonds_angstrom": {"O132": 1.637, "O262": 1.639, "O203": 1.756, "Si180": 2.403}, "bond_angles_degrees": [95.5, 101.6, 104.1, 106.4, 116.2, 130.1], "iao_charge": 1.26, "iao_charge_in_the_clean_stack": 1.82}], "new_bonds_angstrom": {"Hf2–O230": 2.69, "O134–B268": 1.35, "O143–B268": 1.4, "Si180–Si188": 2.4, "O203–B268": 1.39}, "broken_bonds_angstrom": {"O134–Si188": 3.01}, "largest_move_of_a_host_atom_angstrom": {"within 5 Å": 1.23, "beyond": 0.62}, "localised_orbitals": [{"eV": 1.4, "spin": "both", "filling": 1.0, "share_on_the_near_atoms": 0.47, "largest_shares": {"Si188": 0.33, "Si180": 0.15, "O137": 0.13, "O144": 0.12}}], "included_correction_for_periodic_images_eV": 0.08, "near_atoms_angstrom": {"Si187": [-0.56, -0.15, -0.59], "O212": [-0.53, 1.07, 0.56], "O243": [0.05, -1.44, 0.16], "O216": [0.29, 0.21, -1.92], "O234": [2.02, 0.66, -0.12], "O239": [-2.16, -0.2, -0.91], "Si164": [1.59, 1.14, -1.62], "Hf3": [2.25, -1.37, 0.76], "Hf8": [1.25, 1.91, 1.55], "O128": [-2.13, -0.88, 1.79], "Hf5": [-2.55, 1.05, 1.27], "O134": [0.97, 2.64, -1.51], "O113": [2.11, 0.23, 2.45], "Hf9": [-1.06, -2.69, 1.55], "O107": [0.39, -1.82, 2.84], "O207": [2.5, -2.57, -0.82], "B268": [1.44, 3.66, -0.76], "O143": [2.45, 3.34, 0.14], "O262": [-1.57, 3.79, -2.11], "O203": [0.57, 4.74, -0.72], "Si180": [-1.77, -4.64, -0.64], "Si188": [-0.66, 5.14, -1.92], "O132": [0.17, 5.18, -3.33]}}, "change of HSE06's formation energy in a cell of twice the area, eV": 0.02, "higher_forms_without_the_electronic_search": {"r²SCAN": [{"eV_higher": 0.49, "net_spin_moment_mu_B": 0, "new_bonds_angstrom": {"Hf8–O134": 2.79, "O126–B268": 1.39, "O134–B268": 1.33, "Si180–Si188": 2.42, "O203–B268": 1.36}, "broken_bonds_angstrom": {"Hf14–O126": 3.13, "O134–Si188": 3.28}}, {"eV_higher": 0.57, "net_spin_moment_mu_B": 0, "new_bonds_angstrom": {"O131–B268": 1.38, "O143–B268": 1.34, "O203–B268": 1.43}, "broken_bonds_angstrom": {"Hf5–O239": 3.02}}, {"eV_higher": 0.78, "net_spin_moment_mu_B": 0, "new_bonds_angstrom": {"Si187–O195": 1.91, "Si187–B268": 2.12, "O212–B268": 1.48, "O234–B268": 1.55, "O243–B268": 1.4}, "broken_bonds_angstrom": {"Hf5–O239": 3.34, "Si187–O212": 3.0, "Si187–O243": 3.02}}, {"eV_higher": 0.97, "net_spin_moment_mu_B": 0, "new_bonds_angstrom": {"O137–B268": 1.54, "Si181–B268": 1.97, "O203–B268": 1.5, "O251–B268": 1.44}, "broken_bonds_angstrom": {"Si181–O251": 2.74}}, {"eV_higher": 1.05, "net_spin_moment_mu_B": 0, "new_bonds_angstrom": {"O134–B268": 1.34, "O203–B268": 1.29, "O262–B268": 1.53}, "broken_bonds_angstrom": {"O134–Si188": 3.73, "Si188–O203": 3.38}}, {"eV_higher": 1.51, "net_spin_moment_mu_B": 0, "new_bonds_angstrom": {"Hf8–O134": 2.58, "O134–B268": 1.34, "O139–Si180": 2.08, "O203–B268": 1.37, "O262–B268": 1.4}, "broken_bonds_angstrom": {"O134–Si188": 3.67, "Si188–O262": 2.36}}, {"eV_higher": 1.76, "net_spin_moment_mu_B": 0, "new_bonds_angstrom": {"O134–B268": 1.52, "Si187–B268": 2.0, "O212–B268": 1.32}, "broken_bonds_angstrom": {"Hf5–O239": 3.36, "Si187–O212": 2.99}}, {"eV_higher": 2.32, "net_spin_moment_mu_B": 0, "new_bonds_angstrom": {"Hf8–B268": 2.37, "O134–B268": 1.54, "O212–B268": 1.38}, "broken_bonds_angstrom": {"Hf5–O239": 3.41, "Hf8–O212": 3.42}}, {"eV_higher": 2.47, "net_spin_moment_mu_B": 0, "new_bonds_angstrom": {"Hf4–B268": 2.25, "Hf10–B268": 2.45, "O126–B268": 1.46, "O203–B268": 1.48, "O251–B268": 1.56}}]}}, {"charge": "0", "formation_energy_eV": {"HSE06": 2.96, "HISS": 3.07, "r²SCAN": 2.96}, "in_HSE06": {"net_spin_moment_mu_B": 1, "atoms": [{"atom": "B268", "bonds_angstrom": {"O243": 1.428, "O212": 1.464, "O234": 1.574, "Si187": 2.023}, "bond_angles_degrees": [101.2, 103.2, 105.5, 106.1, 116.6, 121.9], "iao_charge": 0.17}, {"atom": "Si187", "bonds_angstrom": {"O239": 1.652, "O216": 1.681, "B268": 2.023}, "bond_angles_degrees": [95.9, 111.8, 112.5], "iao_charge": 0.99, "iao_charge_in_the_clean_stack": 1.75}, {"atom": "Hf5", "bonds_angstrom": {"O112": 2.028, "O128": 2.05, "O212": 2.058, "O223": 2.092, "O110": 2.146, "O251": 2.225}, "iao_charge": 1.62, "iao_charge_in_the_clean_stack": 1.58}, {"atom": "O239", "bonds_angstrom": {"Si159": 1.604, "Si187": 1.652}, "bond_angles_degrees": [165.9], "iao_charge": -0.91, "iao_charge_in_the_clean_stack": -0.89}, {"atom": "O212", "bonds_angstrom": {"B268": 1.464, "Hf5": 2.058, "Hf8": 2.174}, "bond_angles_degrees": [103.6, 116.3, 139.5], "iao_charge": -0.65, "iao_charge_in_the_clean_stack": -0.87}, {"atom": "O243", "bonds_angstrom": {"B268": 1.428, "Hf3": 2.082, "Hf9": 2.098}, "bond_angles_degrees": [105.6, 124.0, 129.6], "iao_charge": -0.64, "iao_charge_in_the_clean_stack": -0.88}], "new_bonds_angstrom": {"Si187–B268": 2.02, "O212–B268": 1.46, "O234–B268": 1.57, "O243–B268": 1.43}, "broken_bonds_angstrom": {"Hf5–O239": 3.23, "Si187–O212": 3.06, "Si187–O243": 2.78}, "largest_move_of_a_host_atom_angstrom": {"within 5 Å": 1.28, "beyond": 0.57}, "hirshfeld_spins": {"Si187": 0.57, "B268": 0.1}, "hyperfine_couplings_MHz": [{"atom": "Si187", "isotope": "Si-29", "isotropic": -691.0, "principal_values": [-833.7, -622.2, -617.2]}, {"atom": "B268", "isotope": "B-11", "isotropic": 126.4, "principal_values": [117.0, 117.5, 144.6]}, {"atom": "O195", "isotope": "O-17", "isotropic": -78.1, "principal_values": [-91.4, -71.4, -71.4]}, {"atom": "O239", "isotope": "O-17", "isotropic": -29.9, "principal_values": [-46.2, -22.6, -20.9]}], "localised_orbitals": [{"eV": 0.73, "spin": "up", "filling": 1.0, "share_on_the_near_atoms": 0.91, "largest_shares": {"Si187": 0.24, "O243": 0.22, "B268": 0.12, "O216": 0.11}}, {"eV": 1.16, "spin": "down", "filling": 1.0, "share_on_the_near_atoms": 0.95, "largest_shares": {"Si187": 0.25, "O243": 0.2, "B268": 0.18, "O216": 0.1}}, {"eV": 3.32, "spin": "up", "filling": 1.0, "share_on_the_near_atoms": 0.85, "largest_shares": {"Si187": 0.49, "B268": 0.15, "O195": 0.08}}], "included_correction_for_periodic_images_eV": 0.0, "near_atoms_angstrom": {"B268": [0.0, 0.0, 0.0], "O243": [0.29, -1.23, 0.66], "O212": [-0.48, 1.1, 0.84], "O234": [1.42, 0.53, -0.41], "Si187": [-0.92, -0.49, -1.73], "Si164": [1.25, 1.22, -1.93], "O216": [0.18, 0.29, -2.74], "Hf3": [2.36, -1.34, 0.76], "Hf8": [1.35, 2.08, 1.48], "O128": [-2.16, -0.83, 1.78], "Hf5": [-2.49, 1.13, 1.25], "O239": [-2.43, 0.16, -1.83], "Hf9": [-1.01, -2.56, 1.64], "O134": [0.59, 2.66, -1.69], "O113": [2.15, 0.32, 2.37], "O107": [0.33, -1.8, 3.07], "O207": [2.48, -2.51, -0.87], "O251": [-2.8, 2.98, 0.06], "O223": [-4.15, 0.63, 0.08], "Si159": [-3.95, 0.62, -1.57], "O112": [-2.4, 2.66, 2.57], "O110": [-3.95, 0.64, 2.75]}}, "change of HSE06's formation energy in a cell of twice the area, eV": -0.02, "higher_forms_without_the_electronic_search": {"HSE06": [{"eV_higher": 0.09, "net_spin_moment_mu_B": 1, "new_bonds_angstrom": {"O134–B268": 1.35, "O143–B268": 1.37, "Si180–Si188": 2.41, "O203–B268": 1.39}, "broken_bonds_angstrom": {"O134–Si188": 3.02}}], "r²SCAN": [{"eV_higher": 0.59, "net_spin_moment_mu_B": 1, "new_bonds_angstrom": {"Hf5–B268": 2.61, "Si187–B268": 1.92, "O239–B268": 1.29}, "broken_bonds_angstrom": {"Hf5–O239": 3.48, "Si187–O239": 3.11}}, {"eV_higher": 0.62, "net_spin_moment_mu_B": 1, "new_bonds_angstrom": {"O134–B268": 1.59, "Si187–B268": 1.95, "O212–B268": 1.38}, "broken_bonds_angstrom": {"Hf5–O239": 3.42, "Si187–O212": 2.93}}, {"eV_higher": 1.35, "net_spin_moment_mu_B": 1, "new_bonds_angstrom": {"Hf8–B268": 2.33, "O212–B268": 1.33}, "broken_bonds_angstrom": {"Hf5–O239": 3.47, "Hf8–O212": 3.53}}, {"eV_higher": 1.76, "net_spin_moment_mu_B": 1, "new_bonds_angstrom": {"Hf8–B268": 2.34, "O134–B268": 1.67, "O212–B268": 1.43}, "broken_bonds_angstrom": {"Hf5–O239": 3.48, "Hf8–O212": 3.44}}]}}, {"charge": "−1", "formation_energy_eV": {"HSE06": 7.7, "HISS": 8.53, "r²SCAN": 6.92}, "in_HSE06": {"net_spin_moment_mu_B": 0, "atoms": [{"atom": "B268", "bonds_angstrom": {"O239": 1.339, "Si187": 1.913, "Hf5": 2.424}, "bond_angles_degrees": [88.9, 135.5, 135.6], "iao_charge": -0.31}, {"atom": "Hf5", "bonds_angstrom": {"O128": 2.058, "O112": 2.155, "O223": 2.18, "O251": 2.2, "O212": 2.222, "O110": 2.233, "B268": 2.424}, "iao_charge": 1.45, "iao_charge_in_the_clean_stack": 1.58}, {"atom": "O239", "bonds_angstrom": {"B268": 1.339, "Si159": 1.665}, "bond_angles_degrees": [89.6], "iao_charge": -0.6, "iao_charge_in_the_clean_stack": -0.89}, {"atom": "Si187", "bonds_angstrom": {"O243": 1.631, "O216": 1.651, "O212": 1.718, "B268": 1.913}, "bond_angles_degrees": [92.4, 103.2, 108.5, 112.5, 117.8, 121.3], "iao_charge": 1.46, "iao_charge_in_the_clean_stack": 1.75}], "new_bonds_angstrom": {"Hf5–B268": 2.42, "Si187–B268": 1.91, "O239–B268": 1.34}, "broken_bonds_angstrom": {"Hf5–O239": 3.51, "Si187–O239": 3.02}, "largest_move_of_a_host_atom_angstrom": {"within 5 Å": 1.41, "beyond": 0.25}, "localised_orbitals": [{"eV": 3.24, "spin": "both", "filling": 1.0, "share_on_the_near_atoms": 0.95, "largest_shares": {"B268": 0.39, "Hf5": 0.13, "O239": 0.12, "Si187": 0.1}}, {"eV": 6.16, "spin": "both", "filling": 0.0, "share_on_the_near_atoms": 0.77, "largest_shares": {"B268": 0.33, "Hf5": 0.11, "O239": 0.08, "Si187": 0.06}}], "included_correction_for_periodic_images_eV": 0.09, "near_atoms_angstrom": {"Si187": [-0.3, -0.13, -0.59], "O212": [-0.37, 1.14, 0.57], "O243": [0.22, -1.4, 0.3], "O216": [0.61, 0.11, -1.94], "O234": [2.11, 0.74, -0.12], "B268": [-2.14, 0.07, -1.05], "Si164": [1.72, 1.26, -1.62], "Hf3": [2.31, -1.31, 0.8], "O128": [-2.13, -0.82, 1.76], "Hf8": [1.42, 2.07, 1.46], "Hf5": [-2.53, 1.09, 1.12], "Hf9": [-1.03, -2.58, 1.6], "O134": [0.87, 2.64, -1.66], "O113": [2.15, 0.31, 2.47], "O107": [0.39, -1.74, 2.91], "O239": [-2.91, -0.27, -2.09], "O207": [2.47, -2.55, -0.78], "O251": [-2.83, 3.02, 0.1], "O112": [-2.42, 2.69, 2.56], "Si159": [-4.16, 0.63, -1.45], "O223": [-4.47, 0.76, 0.18], "O110": [-3.96, 0.62, 2.76]}}, "change of HSE06's formation energy in a cell of twice the area, eV": -0.06, "higher_forms_without_the_electronic_search": {"HSE06": [{"eV_higher": 0.08, "net_spin_moment_mu_B": 0, "new_bonds_angstrom": {"Si187–B268": 1.99, "O212–B268": 1.48, "O234–B268": 1.58, "O243–B268": 1.45}, "broken_bonds_angstrom": {"Hf3–O107": 3.21, "Si187–O212": 3.04, "Si187–O243": 2.73}}], "r²SCAN": [{"eV_higher": 0.15, "net_spin_moment_mu_B": 0, "new_bonds_angstrom": {"Si187–B268": 1.99, "O212–B268": 1.48, "O234–B268": 1.6, "O243–B268": 1.45}, "broken_bonds_angstrom": {"Hf3–O107": 3.21, "Si187–O212": 3.05, "Si187–O243": 2.73}}, {"eV_higher": 0.44, "net_spin_moment_mu_B": 0, "new_bonds_angstrom": {"Hf5–B268": 2.22, "Si187–B268": 1.88, "O212–B268": 1.34}, "broken_bonds_angstrom": {"Hf5–O239": 3.62, "Si187–O212": 2.98}}, {"eV_higher": 0.51, "net_spin_moment_mu_B": 0, "new_bonds_angstrom": {"O134–B268": 1.71, "Si187–B268": 1.92, "O212–B268": 1.42}, "broken_bonds_angstrom": {"Hf5–O239": 3.45, "Si187–O212": 2.91}}, {"eV_higher": 0.6, "net_spin_moment_mu_B": 0, "new_bonds_angstrom": {"Si187–B268": 2.04, "O212–B268": 1.4, "O239–B268": 1.44}, "broken_bonds_angstrom": {"Si187–O212": 3.19, "Si187–O239": 2.87}}, {"eV_higher": 1.08, "net_spin_moment_mu_B": 0, "new_bonds_angstrom": {"Hf5–B268": 2.22, "Hf8–B268": 2.29, "O212–B268": 1.4}, "broken_bonds_angstrom": {"Hf5–O239": 3.48, "Hf8–O212": 3.45}}]}}, {"charge": "−2", "formation_energy_eV": {"HSE06": 13.22, "HISS": 14.8, "r²SCAN": 11.59}, "in_HSE06": {"net_spin_moment_mu_B": 1, "atoms": [{"atom": "B268", "bonds_angstrom": {"O239": 1.397, "Si187": 1.867, "Hf5": 2.288}, "bond_angles_degrees": [88.4, 133.9, 135.2], "iao_charge": -0.54}, {"atom": "Hf5", "bonds_angstrom": {"O128": 2.104, "O223": 2.17, "O212": 2.203, "O251": 2.21, "B268": 2.288, "O112": 2.305, "O110": 2.364}, "iao_charge": 1.35, "iao_charge_in_the_clean_stack": 1.58}, {"atom": "O239", "bonds_angstrom": {"B268": 1.397, "Si159": 1.635}, "bond_angles_degrees": [87.0], "iao_charge": -0.69, "iao_charge_in_the_clean_stack": -0.89}, {"atom": "Si187", "bonds_angstrom": {"O243": 1.66, "O216": 1.667, "O212": 1.737, "B268": 1.867}, "bond_angles_degrees": [95.3, 99.7, 106.8, 113.7, 117.5, 123.2], "iao_charge": 1.42, "iao_charge_in_the_clean_stack": 1.75}], "new_bonds_angstrom": {"Hf5–B268": 2.29, "Si187–B268": 1.87, "O239–B268": 1.4}, "broken_bonds_angstrom": {"Hf5–O239": 3.41, "Si187–O239": 3.02}, "largest_move_of_a_host_atom_angstrom": {"within 5 Å": 1.45, "beyond": 0.27}, "hirshfeld_spins": {"B268": 0.33, "Hf5": 0.21, "Si187": 0.12, "O239": 0.1}, "hyperfine_couplings_MHz": [{"atom": "B268", "isotope": "B-11", "isotropic": 7.9, "principal_values": [-17.8, -15.9, 57.6]}, {"atom": "Hf5", "isotope": "Hf-177", "isotropic": 34.0, "principal_values": [24.0, 31.4, 46.6]}, {"atom": "O239", "isotope": "O-17", "isotropic": -10.0, "principal_values": [-42.0, 5.5, 6.4]}, {"atom": "O216", "isotope": "O-17", "isotropic": -22.7, "principal_values": [-30.0, -19.0, -18.9]}], "localised_orbitals": [{"eV": 3.7, "spin": "up", "filling": 1.0, "share_on_the_near_atoms": 0.95, "largest_shares": {"B268": 0.38, "Hf5": 0.14, "O239": 0.12, "Si187": 0.1}}, {"eV": 3.92, "spin": "down", "filling": 1.0, "share_on_the_near_atoms": 0.95, "largest_shares": {"B268": 0.37, "Hf5": 0.15, "O239": 0.12, "Si187": 0.1}}, {"eV": 5.0, "spin": "up", "filling": 1.0, "share_on_the_near_atoms": 0.93, "largest_shares": {"B268": 0.4, "Hf5": 0.15, "O239": 0.1, "Si187": 0.08}}], "included_correction_for_periodic_images_eV": 0.31, "near_atoms_angstrom": {"Si187": [-0.35, -0.1, -0.63], "O212": [-0.33, 1.16, 0.57], "O243": [0.21, -1.37, 0.29], "O216": [0.7, 0.05, -1.92], "O234": [2.18, 0.78, -0.1], "B268": [-2.14, 0.12, -1.08], "Si164": [1.74, 1.24, -1.61], "Hf3": [2.3, -1.3, 0.78], "Hf5": [-2.49, 1.04, 0.98], "Hf8": [1.42, 2.07, 1.45], "O128": [-2.11, -0.83, 1.87], "Hf9": [-1.03, -2.55, 1.59], "O134": [0.87, 2.6, -1.7], "O113": [2.15, 0.31, 2.48], "O107": [0.39, -1.73, 2.92], "O207": [2.46, -2.56, -0.78], "O239": [-2.99, -0.4, -2.07], "O251": [-2.84, 3.04, 0.1], "Si159": [-4.14, 0.59, -1.48], "O112": [-2.42, 2.7, 2.58], "O223": [-4.47, 0.74, 0.15], "O110": [-3.99, 0.62, 2.76]}}, "change of HSE06's formation energy in a cell of twice the area, eV": -0.06, "higher_forms_without_the_electronic_search": {"r²SCAN": [{"eV_higher": 0.41, "net_spin_moment_mu_B": 1, "new_bonds_angstrom": {"Si164–B268": 2.2, "Si187–B268": 1.96, "O212–B268": 1.46}, "broken_bonds_angstrom": {"Hf5–O239": 3.32, "Si187–O212": 2.84}}, {"eV_higher": 0.56, "net_spin_moment_mu_B": 1, "new_bonds_angstrom": {"Hf5–B268": 2.19, "Si187–B268": 1.86, "O212–B268": 1.44}, "broken_bonds_angstrom": {"Hf5–O239": 3.57, "Si187–O212": 2.93}}]}}, {"charge": "−3", "formation_energy_eV": {"HSE06": 19.43, "HISS": 21.87}, "in_HSE06": {"net_spin_moment_mu_B": 0, "atoms": [{"atom": "B268", "bonds_angstrom": {"O239": 1.437, "Si187": 1.85, "Hf5": 2.179}, "bond_angles_degrees": [88.6, 135.6, 135.6], "iao_charge": -0.68}, {"atom": "Hf5", "bonds_angstrom": {"O128": 2.102, "B268": 2.179, "O223": 2.182, "O212": 2.195, "O251": 2.238, "O110": 2.481, "O112": 2.508}, "iao_charge": 1.18, "iao_charge_in_the_clean_stack": 1.58}, {"atom": "O239", "bonds_angstrom": {"B268": 1.437, "Si159": 1.646}, "bond_angles_degrees": [82.7], "iao_charge": -0.74, "iao_charge_in_the_clean_stack": -0.89}, {"atom": "Si187", "bonds_angstrom": {"O216": 1.675, "O243": 1.679, "O212": 1.749, "B268": 1.85}, "bond_angles_degrees": [97.4, 99.5, 105.6, 114.5, 115.6, 121.8], "iao_charge": 1.39, "iao_charge_in_the_clean_stack": 1.75}], "new_bonds_angstrom": {"Hf5–B268": 2.18, "Si187–B268": 1.85, "O239–B268": 1.44}, "broken_bonds_angstrom": {"Hf5–O239": 3.36, "Si187–O239": 3.05}, "largest_move_of_a_host_atom_angstrom": {"within 5 Å": 1.52, "beyond": 0.29}, "localised_orbitals": [{"eV": 4.24, "spin": "both", "filling": 1.0, "share_on_the_near_atoms": 0.94, "largest_shares": {"B268": 0.35, "Hf5": 0.15, "O239": 0.13, "Si187": 0.09}}, {"eV": 5.61, "spin": "both", "filling": 1.0, "share_on_the_near_atoms": 0.91, "largest_shares": {"B268": 0.35, "Hf5": 0.17, "Si187": 0.08, "O239": 0.08}}], "included_correction_for_periodic_images_eV": 0.67, "near_atoms_angstrom": {"Si187": [-0.36, -0.12, -0.68], "O212": [-0.31, 1.16, 0.52], "O243": [0.29, -1.33, 0.28], "O216": [0.71, 0.08, -1.95], "O234": [2.2, 0.79, -0.11], "B268": [-2.19, -0.2, -0.94], "Si164": [1.76, 1.26, -1.61], "Hf3": [2.32, -1.29, 0.78], "Hf5": [-2.46, 0.95, 0.89], "Hf8": [1.4, 2.07, 1.43], "O128": [-2.03, -0.76, 2.04], "Hf9": [-1.06, -2.45, 1.53], "O134": [0.91, 2.63, -1.7], "O113": [2.15, 0.33, 2.47], "O107": [0.4, -1.71, 2.91], "O207": [2.47, -2.57, -0.77], "O239": [-3.06, -0.72, -1.97], "O251": [-2.81, 3.01, 0.09], "Si159": [-4.04, 0.5, -1.46], "O112": [-2.44, 2.75, 2.64], "O223": [-4.51, 0.77, 0.15], "O110": [-4.01, 0.61, 2.8]}}, "change of HSE06's formation energy in a cell of twice the area, eV": -0.25}], "charges_tried_and_not_held": {"r²SCAN": {"−3": "an electron lay in the stack's own empty states, wholly or in part"}}, "agreement_of_the_functionals": {"formation_energies_of_one_sign": "7 of 7"}, "run_times": ["r²SCAN relaxation in our DFT code (267 atoms): 128 s on 16 vCPUs (AMD EPYC).", "search of the defect's forms with the learned potential PET-MAD, 2 runs (268 atoms): 763 to 965 s each on 16 vCPUs (AMD EPYC).", "r²SCAN single point with a search for lower states in our DFT code (267 atoms): 174 s on 32 vCPUs (AMD EPYC).", "r²SCAN rough single points on the proposed forms in our DFT code, 8 runs (268 atoms): 284 to 380 s each on 16 vCPUs (AMD EPYC 9755, Intel Xeon 6975P-C).", "r²SCAN relaxation in our DFT code, 50 runs (267 to 268 atoms): 15 to 64 s each on one H100.", "relaxations with a learned potential, and not DFT, 11 runs (268 atoms): 10 to 24 s each on one shared H100.", "r²SCAN single point with a search for lower states in our DFT code, 10 runs (268 atoms): 18 to 30 s each on one H100.", "HSE06 relaxation in our DFT code (267 atoms): 445 s on 32 vCPUs (AMD EPYC).", "HSE06 single point with a search for lower states in our DFT code (267 atoms): 61 s on one H200.", "HSE06 relaxation in our DFT code, 17 runs (268 to 535 atoms): 25 to 159 s each on one H100.", "HSE06 single point with a search for lower states in our DFT code, 17 runs (268 atoms): 55 to 233 s each on one H100.", "HISS single point with a search for lower states in our DFT code, 7 runs (268 atoms): 76 to 112 s each on one H100.", "HISS single point with a search for lower states in our DFT code (267 atoms): 89 s on one H200.", "TASK single point with a search for lower states in our DFT code, 7 runs (268 atoms): 19 to 37 s each on one H100.", "TASK single point with a search for lower states in our DFT code (267 atoms): 20 s on one H200."]}